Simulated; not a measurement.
{"formula": "Li4RhIrO6", "space_group": "C2", "property": "a calculation that gave no result", "of": {"calculation": "a fit to the energies of spin orders", "settings": {"transition": "Néel"}}, "method": {"name": "a fit to the energies of spin orders, for the crystal as relaxed in r²SCAN", "program": "The DFT code for the ground state"}, "notes": ["The remaining notes are on the crystal's structure and ground state.", "The ground state's two gaps alone don't show whether spin–orbit coupling has inverted the bands.", "The magnetic orders were compared without spin–orbit coupling, which is strong on Ir, and can change which is lowest.", "r²SCAN can choose the wrong magnetic order, or give one to a crystal that really has none."], "caution": "The crystal's structure or ground state is in some doubt; see the notes after the results.", "structure": {"cell": {"a": 5.144, "b": 8.698, "c": 5.118, "beta": 110.02}, "sites": [["Li", "2a", 0, 0, 0], ["Li", "2a", 0, 0.3211, 0], ["Li", "2a", 0, 0.6632, 0], ["Li", "2b", 0, 0.1611, 0.5], ["Rh", "2b", 0, 0.8245, 0.5], ["Ir", "2b", 0, 0.4984, 0.5], ["O", "4c", 0.2406, 0.658, 0.7468], ["O", "4c", 0.2477, 0.4904, 0.27], ["O", "4c", 0.2462, 0.3373, 0.7308]], "relaxed_in": "r²SCAN", "starting_structure": "a calculated one from the Open Quantum Materials Database"}, "ground_state": {"method": "r²SCAN", "program": "dft", "energy_above_hull_meV_per_atom": 1, "magnetic_order": "antiferromagnetic", "kind_of_order_is_decided_in_this_method": false}, "notes_on_the_results": {"notes": ["The calculation in r²SCAN gave no ordering temperature. The couplings were to be fitted to the energies of collinear orders. 14 runs were made, in cells of up to 24 atoms, of which 7 are left out, for moments that changed their sizes or directions. The k-meshes have 180 to 392 points. That leaves too few to fix the couplings, so there are no values. Spins that turn over or change size with their order don't follow a Heisenberg model.", "The remaining notes are on the crystal's structure and ground state.", "The magnetic order is undecided, since the lowest states are too close to rank with confidence.", "Without a U, the gap in r²SCAN of a compound with moments on an open d shell can be several times too narrow."]}, "run_times": {"this_calculation": ["r²SCAN single point, 14 runs (spin-polarised): from 8 s (12 atoms, 392 k-points) to 52 s (24 atoms, 196 k-points) on 16 vCPUs, summing to 5.0 min."]}}